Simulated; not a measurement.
{"formula": "Pd2ZrAl", "space_group": "Fm-3m", "property": "relaxed structure and ground state", "method": {"name": "r²SCAN0", "program": "dft", "in_general": "The crystal is relaxed with density functional theory in a plane-wave PAW code, using r²SCAN0, a hybrid of r²SCAN with a quarter of exact exchange, with spin. DFT starts from a learned potential's guess (PET-MAD or PET-OMat) where that lies near the starting structure, and from the starting structure too where the guess goes far. A few collinear magnetic orders are tried wherever a moment survives, and the relaxation keeps the starting symmetry unless such an order lowers it. All this is at 0 K, for perfectly ordered crystals, without zero-point energy, spin–orbit coupling, a Hubbard U or long-range dispersion forces. Here r²SCAN relaxes each crystal first and searches its magnetic orders. r²SCAN0 then relaxes it again on a coarser k-mesh, and its energy is corrected to the usual mesh by the change that r²SCAN shows between the two. In HSE06, where we tested it, that leaves an error of about 2 meV per atom in an insulator, and up to 20 in a metal. Where both functionals give a crystal no moments and a gap of over 0.15 eV, and r²SCAN shows that the coarser mesh displaces its structure, that is corrected in the same way."}, "notes": ["r²SCAN0 began from r²SCAN's result, and ran on a coarser k-mesh. Its energy is corrected to the usual mesh by the change that r²SCAN shows between the two, which in a metal leaves it uncertain by 5 to 20 meV per atom."], "values": {"volume_Å3_per_atom": 16.38, "density_g_per_cm3": 8.39, "formation_energy_eV_per_atom": -0.975, "band_gap_eV": 0.0, "magnetic_order": "none"}, "structure": {"cell": {"a": 6.399}, "sites": [["Pd", "8c", 0.25, 0.25, 0.25], ["Zr", "4a", 0, 0, 0], ["Al", "4b", 0.5, 0.5, 0.5]], "relaxed_in": "r²SCAN0", "starting_structure": "a calculated one from the Materials Project", "before_relaxation": {"space_group": "Fm-3m", "cell": {"a": 6.425}, "sites": [["Pd", "8c", 0.25, 0.25, 0.25], ["Zr", "4a", 0, 0, 0], ["Al", "4b", 0.5, 0.5, 0.5]]}}, "notes_on_the_results": {"notes": ["Relaxed Pd₂ZrAl: space group Fm-3m, 4 atoms in the primitive cell, 16.38 Å³ per atom, 8.39 g/cm³", "Neighbours: Pd has 4 Zr at 2.77 Å, 4 Al at 2.77 Å and 6 Pd at 3.20 Å. Zr has 8 Pd at 2.77 Å and 6 Al at 3.20 Å. Al has 8 Pd at 2.77 Å and 6 Zr at 3.20 Å.", "Formation energy: −0.975 eV per atom, from fcc Pd (space group Fm-3m, ferromagnetic in the lowest state that our search found in r²SCAN0, unlike the real metal), ω-Zr (space group P6/mmm; r²SCAN0 puts this form 18 meV per atom lower than hcp Zr) and fcc Al (space group Fm-3m).", "Magnetism: no moments. No lower state with moments came from a search in r²SCAN, or from a start with high spins in r²SCAN0.", "r²SCAN had relaxed the crystal to 16.56 Å³ per atom.", "Band gap (r²SCAN0): none, so it is a metal."]}, "run_times": {"this_calculation": ["r²SCAN single point, 9 runs: from 3 s (4 atoms, 7×7×7 k-mesh) to 11 s (8 atoms, 256 k-points, spin-polarised, light settings) on 4 vCPUs (AMD EPYC), summing to 54 s.", "r²SCAN relaxation, 2 runs (4 atoms, 4 steps): 6 s (8×8×8 k-mesh) and 12 s (15×15×15 k-mesh) on 4 vCPUs (AMD EPYC).", "r²SCAN0 single point, 3 runs (4 atoms, 7×7×7 k-mesh): from 13 s to 50 s (spin-polarised) on 16 vCPUs, summing to 87 s.", "r²SCAN0 relaxation (4 atoms, 7×7×7 k-mesh, 4 steps): 42 s on 16 vCPUs (AMD EPYC).", "Together these used 39 vCPU-minutes."]}}